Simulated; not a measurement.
{"formula": "Ce2AcCuN4", "space_group": "Cmcm", "property": "Bader charges", "method": {"name": "r²SCAN, with Bader's analysis of the density", "program": "our DFT code", "known_error": "In our tests on over 100 crystals, our DFT code's and VASP's mean charges of an element differed by 0.01 e in the median, and by about 0.3 e at most, in perchlorates, where our DFT code's match a calculation with all the electrons."}, "notes": ["Sites are numbered by element in the order of the structure's list, and are given only where an element's atoms differ by 0.05 e or more.", "A Bader charge is not an oxidation state: in a salt it's usually smaller, and in an alloy it also counts how the atoms share the space.", "Our own script averages the atoms' charges, and gives any maximum of the density on a bond between two like atoms of a non-metal or metalloid to those atoms.", "The values leave out spin–orbit coupling.", "The remaining notes are on the crystal's structure and ground state.", "The gap in r²SCAN is typically 20 to 30% too narrow, by our tests."], "structure": {"cell": {"a": 3.596, "b": 11.742, "c": 11.725}, "sites": [["Ce", "8f", 0, 0.3674, 0.0572], ["Cu", "4c", 0, 0.8347, 0.25], ["Ac", "4c", 0, 0.1015, 0.25], ["N", "4a", 0, 0, 0], ["N", "4c", 0, 0.4392, 0.25], ["N", "8f", 0, 0.2631, 0.6107]], "relaxed_in": "r²SCAN", "starting_structure": "a calculated one from the Alexandria database"}, "values": {"mean_charges_e": {"Ce": 1.97, "Cu": 0.48, "Ac": 1.99, "N": -1.6}, "charges_of_unlike_sites_e": {"N1": -1.65, "N2": -1.59, "N3": -1.59}, "mean_basin_volumes_Å3": {"Ce": 16.4, "Cu": 11.2, "Ac": 22.4, "N": 14.3}}, "ground_state": {"method": "r²SCAN", "program": "our DFT code", "energy_above_hull_meV_per_atom": 0, "magnetic_order": "none"}, "run_times": {"this_property": ["Our DFT code, r²SCAN single point with Bader charges (16 atoms, 192 k-points): 2.3 min on 4 vCPUs (Intel Xeon)."]}}